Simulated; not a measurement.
{"formula": "La2RuIn", "space_group": "Cmcm", "property": "orbital make-up of the electronic states", "method": {"name": "r²SCAN, with Löwdin's projections of the states", "program": "our DFT code", "known_error": "In our tests on 61 crystals, our DFT code and VASP agreed within 0.05 eV on a centre and 1 point on a share nine times in ten, but another choice of orbitals often changes a share by 10 to 60% of itself, and typically moves a centre by 0.1 eV, or by 0.3 for an early metal's d and 0.7 for a metal's p."}, "notes": ["Our DFT code projects the states on free atoms' orbitals, made orthogonal by Löwdin's method, and our own script averages over energy, so counts and shares are approximate.", "A shell's centre is the mean energy of the middle 80% of its filled states, over all its element's atoms, and its marks are the means around their 10% and 90% points. Its count includes its share of the bonds, so a formally empty shell has one too.", "Energies are from the Fermi level, and states are counted down to −12 eV, or −17 for La 5d, In 5s and In 5p. A shell may have gaps between its marks, so its centre is a mean and needn't be a level. Weight in a distant band can pull a mark far out, and the centre too.", "Densities of states are of both spins, and are converged to about 5%, except beside narrow peaks and in dips. Those at the Fermi level are averaged over about 0.1 eV, so beside a steep edge they take in its tail.", "The rest of the states lies in shells that aren't named, such as most elements' outer s, or in no orbital, as between the atoms. Most metals' empty p shells aren't projected on, so their neighbours' counts and shares take in part of that weight.", "The d shell of La is wide enough to take in part of the neighbours' states, so its weight in the filled states and at the Fermi level can be too high.", "The f shell of La is empty in the free atom, so its count is mixed in from other states, and its weight in the filled states and at the Fermi level depends much on the projection.", "These states are calculated without spin–orbit coupling, which would split In 5p."], "structure": {"cell": {"a": 4.023, "b": 15.544, "c": 7.384}, "sites": [["La", "8f", 0, 0.1445, 0.0038], ["Ru", "4c", 0, 0.6841, 0.25], ["In", "4c", 0, 0.506, 0.25]], "relaxed_in": "r²SCAN", "starting_structure": "a calculated one from the Alexandria database"}, "values": {"filled_shells": {"La 5d": {"electrons_per_atom": 2.1, "centre_eV": -1.78, "lower_mark_eV": -4.0, "upper_mark_eV": -0.4}, "La 4f": {"electrons_per_atom": 0.2, "centre_eV": -1.51, "lower_mark_eV": -2.5, "upper_mark_eV": -0.4}, "Ru 4d": {"electrons_per_atom": 7.4, "centre_eV": -1.86, "lower_mark_eV": -2.6, "upper_mark_eV": -1.1}, "In 5s": {"electrons_per_atom": 1.3, "centre_eV": -5.36, "lower_mark_eV": -6.3, "upper_mark_eV": -2.5}, "In 5p": {"electrons_per_atom": 1.9, "centre_eV": -1.65, "lower_mark_eV": -4.0, "upper_mark_eV": -0.3}}, "states_at_the_fermi_level_per_eV_per_atom": 0.96, "mean_states_per_eV_per_atom_in_ranges_from_the_fermi_level": {"−1.5 to 0 eV": 0.85, "−0.3 to 0 eV": 0.66, "0 to 0.3 eV": 0.89, "0 to 1.5 eV": 0.78}, "shares_at_the_fermi_level_percent": {"La 5d": 45, "In 5p": 22, "Ru 4d": 12, "La 4f": 5, "In 5s": 2, "the rest": 15}, "states_at_the_fermi_level_per_eV_per_atom_of_its_element": {"La 5d": 0.87, "La 4f": 0.092, "Ru 4d": 0.45, "In 5s": 0.063, "In 5p": 0.83}}, "ground_state": {"method": "r²SCAN", "program": "our DFT code", "energy_above_hull_meV_per_atom": 74, "magnetic_order": "none"}, "notes_on_the_results": {"notes": ["Within 1.5 eV of the Fermi level the density of states, per eV and atom and averaged over about 0.1 eV, is highest (2.12) at the lower end of that range. Within 1.5 eV of the Fermi level it is lowest (0.51) at −0.25 eV.", "The remaining notes are on the crystal's structure and ground state.", "Another structure of this formula, one built by analogy with a form of Ce₂RuAl, in space group P6_3cm, lies 49 meV per atom below the crystal."]}, "run_times": {"this_property": ["Our DFT code, r²SCAN single point with density of states (8 atoms, 405 k-points, 2,601-point k-mesh for the density of states): 62 s on 16 vCPUs (Intel Xeon)."]}}